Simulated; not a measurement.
{"formula": "SrCa5O6", "space_group": "C2/m", "property": "dielectric response", "method": {"name": "r²SCAN perturbation theory, at 0 K", "program": "dft", "known_error": "In our tests against measurements, in r²SCAN, electronic permittivities of main-group and closed-shell compounds were typically 4% too high (65 crystals), and static ones under 20 were 4% off (85, mostly measured at room temperature)."}, "notes": ["The indices and the reflectance, at normal incidence, hold well below the gap and above the vibrations, and the polarisability is by Clausius and Mossotti's relation. A single permittivity is a mean over directions, and the single index and the reflectance follow from the mean electronic permittivity. The principal indices are listed lowest first, and the birefringence is their spread.", "Tensors have x along a and y in the plane of a and b, and a Born tensor is that of the atom at its site's listed position, with a row for each direction of the field. An element's sites are numbered in the structure's order.", "The listed frequencies are harmonic, at Γ and transverse, with each degenerate set given once. Stability away from Γ wasn't calculated.", "The remaining notes are on the crystal's structure and ground state.", "The gap in r²SCAN is typically 20 to 30% too narrow, by our tests."], "values": {"static_permittivity": 15.4, "electronic_permittivity": 3.53, "ionic_permittivity": 11.9, "refractive_index": 1.88, "principal_refractive_indices": [1.878, 1.878, 1.878], "birefringence": 0.001, "reflectance_below_the_gap": 0.093, "electronic_polarisability_Å3_per_formula_unit": 18.8, "static_permittivity_tensor": [[15.4, 0, 0.1], [0, 15.3, 0], [0.1, 0, 15.5]], "electronic_permittivity_tensor": [[3.53, 0, 0], [0, 3.53, 0], [0, 0, 3.53]], "born_charges_e": [{"site": "Sr", "mean": 2.45, "tensor": [[2.46, 0, 0.01], [0, 2.48, 0], [0, 0, 2.42]]}, {"site": "Ca1", "mean": 2.33, "tensor": [[2.32, 0, -0.07], [0, 2.34, 0], [-0.06, 0, 2.32]]}, {"site": "Ca2", "mean": 2.32, "tensor": [[2.31, 0, 0], [0, 2.3, 0], [0, 0, 2.34]]}, {"site": "Ca3", "mean": 2.33, "tensor": [[2.34, 0, 0.03], [0, 2.32, 0], [0.03, 0, 2.32]]}, {"site": "O1", "mean": -2.35, "tensor": [[-2.39, 0, 0.05], [0, -2.32, 0], [0.05, 0, -2.36]]}, {"site": "O2", "mean": -2.34, "tensor": [[-2.32, -0.04, -0.02], [-0.03, -2.36, -0.04], [-0.02, -0.04, -2.34]]}], "infrared_active_frequencies_cm-1": [153, 158, 161, 189, 217, 242, 242, 248, 251, 276, 282, 297, 307, 349, 355, 360, 398, 413], "permittivity_that_each_adds": [0.09, 0.01, 0.08, 0.22, 0.07, 2.39, 2.74, 1.48, 1.62, 1.1, 0.86, 0.19, 0.27, 0.41, 0.03, 0.23, 0.01, 0.08], "other_optical_frequencies_cm-1": [189, 204, 240, 252, 281, 285, 289, 293, 325, 330, 343, 359, 402, 412, 479], "highest_polar_longitudinal_frequency_cm-1": 552}, "structure": {"cell": {"a": 5.954, "b": 10.314, "c": 5.949, "beta": 109.48}, "sites": [["Sr", "2a", 0, 0, 0], ["Ca", "2d", 0, 0.5, 0.5], ["Ca", "4g", 0, 0.3334, 0], ["Ca", "4h", 0, 0.1683, 0.5], ["O", "4i", 0.2582, 0, 0.7435], ["O", "8j", 0.2433, 0.3281, 0.7462]], "relaxed_in": "r²SCAN", "starting_structure": "a calculated one from the Alexandria database"}, "ground_state": {"method": "r²SCAN", "program": "dft", "energy_above_hull_meV_per_atom": 19, "magnetic_order": "none"}, "notes_on_the_results": {"notes": ["Of the 11.9 that the ions add to the mean permittivity, 2.74 comes from the vibration at 242 cm⁻¹ (kinetic energy 73% O and 25% Ca), 2.39 from that at 242 cm⁻¹ (51% O and 46% Ca) and 1.62 from that at 251 cm⁻¹ (52% Ca, 37% O and 11% Sr). The lowest vibration that adds 0.1 or more is at 189 cm⁻¹ (82% Ca and 13% Sr), and adds 0.22. The polar vibrations' mean frequency, weighted by what each adds and taken over inverse squares, is 253 cm⁻¹.", "The lowest optical vibration's kinetic energy is 55% Sr and 41% Ca, and the highest one's 100% O.", "The structure's symmetry forbids piezoelectricity."]}, "run_times": {"this_property": ["r²SCAN DFPT Γ-point phonons, permittivity and Born charges with their ground state (12 atoms, 60 k-points, further k-points of its own for the field's response): 26 s on 16 vCPUs (AMD EPYC)."]}}